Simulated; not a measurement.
{"material": "amorphous Si₅₆Y₃₁B₁₃ oxide", "family": "silicate glasses and oxynitrides", "design": {"base": "Si", "second": "Y", "second_percent": 31, "third": "B", "third_percent": 13, "fourth": null, "fourth_percent": 0, "nitrogen": 0}, "nominal_atomic_percent": {"B": 4.68, "O": 64.03, "Si": 20.14, "Y": 11.15}, "method": "One cell of this glass, which learned potentials quenched from the melt and DFT then relaxed. One cell's values scatter about the glass's. Springs kept the hot anions from pairing. So fast a quench leaves more disorder than a real glass has, and the composition may really crystallise or unmix. VASP then calculated the cells in r²SCAN+rVV10 at one k-point, without spin. A cell counts as relaxed if no force is over 0.15 eV/Å. A learned potential proposes how the ions follow a strain or a field, and directions in which it slides are pinned. That can leave one cell's modulus a fifth too high. The moduli are Voigt's averages, an upper bound. Neighbours are counted within 1.32 times the cation's usual distance to its three nearest anions, and their means are over the cations. The mean bond length averages each kind of bond's median. The formation energy is from the elements' crystals and molecules, whose runs had their own cutoff and k-meshes, with no correction. The electrons' responses are plain r²SCAN's. The spectrum is of independent electrons on a finer mesh, with the empty bands raised by HSE06's shift. Tauc's line is fitted where α is 30,000 to 200,000 per cm, and no gap is given where it ends well below the cells' lowest transitions. The index is at 633 nm, from ε∞ in a finite field, with that spectrum's dispersion.", "check_against_measurements": {"summary": "Against measurements on dense films and bulk glasses of oxides and oxynitrides, this method's mean error, and its root-mean-square error in a change, were: density 1% low and 5% (45 cases); Young's modulus 18% low and 21% (29 cases); index 1% high and 3% (34 cases); dielectric constant κ 3% low and 37% (76 cases); Tauc gap 13% low and 23% (31 cases, and 1 with no value). Over amorphous materials of all sorts, they were 1% high and 2% for 50 bond lengths, and 1% high and 13% for 53 coordination numbers. No formation energy or thermal conductivity was compared.", "properties": {"density": {"bar": "met", "least_change_taken_as_resolved": "12%"}, "Young's modulus": {"bar": "missed, with an error in a change of 21% (23% among films), against a bar of 11% and 64% for predicting no change", "least_change_taken_as_resolved": "26%"}, "refractive index": {"bar": "missed, with an error in a change of 4.1% among films, against a bar of 3.5% and 19% for predicting no change", "least_change_taken_as_resolved": "7%"}, "dielectric constant κ": {"bar": "missed, with an error in a change of 37% (45% among films), against a bar of 15% and 90% for predicting no change", "least_change_taken_as_resolved": "57%"}, "Tauc gap": {"bar": "missed, with an error in a change of 23%, against a bar of 9% and 39% for predicting no change", "least_change_taken_as_resolved": "26%"}, "mean bond length": {"bar": "missed, with an error in a change of 2.7% among films, against a bar of 2% and 22% for predicting no change", "least_change_taken_as_resolved": "4%"}, "mean coordination number": {"bar": "missed, with an error in a change of 13% (15% among films), against a bar of 10% and 69% for predicting no change", "least_change_taken_as_resolved": "17%"}}}, "atoms_in_the_cell": {"B": 5, "O": 64, "Si": 20, "Y": 11}, "density_g_per_cm3": 3.33, "youngs_modulus_gpa": 94.536, "mean_coordination": 4.694, "mean_bond_length_angstrom": 1.909, "formation_energy_ev_per_atom": -3.206, "static_dielectric_constant": 7.405, "refractive_index": 1.665, "tauc_gap_ev": 6.5, "bulk_modulus_gpa": 75.431, "shear_modulus_gpa": 36.61, "electronic_dielectric_constant": 2.73, "hse06_gap_between_levels_at_gamma_ev": 6.056, "failures": [], "structure_from_the_learned_potential": {"cubic_cell_side_angstrom": 10.944, "positions_angstrom": {"B": [[0.82, 6.8, 6.6], [5.279, 0.451, 5.79], [8.802, 0.989, 0.471], [10.038, 0.553, 2.693], [9.46, 0.847, 5.115]], "O": [[1.912, 9.195, 1.056], [9.709, 3.833, 1.633], [2.657, 1.343, 6.44], [3.311, 5.32, 3.803], [6.983, 8.034, 4.219], [1.189, 0.561, 9.688], [8.877, 0.65, 1.793], [9.86, 9.599, 8.542], [4.515, 10.892, 9.971], [5.503, 10.374, 1.687], [3.298, 9.48, 6.584], [10.099, 7.043, 3.245], [5.049, 5.91, 10.923], [6.854, 10.163, 10.354], [5.242, 1.386, 4.802], [5.876, 3.624, 9.383], [3.79, 7.91, 4.57], [4.782, 8.48, 10.872], [4.43, 3.517, 6.012], [8.545, 6.101, 1.397], [7.116, 4.067, 1.242], [1.893, 3.782, 6.575], [8.1, 7.462, 6.506], [1.132, 10.212, 7.58], [10.749, 7.567, 0.69], [9.617, 5.637, 7.602], [5.393, 10.087, 5.184], [0.691, 6.4, 5.307], [8.115, 1.154, 8.039], [7.053, 3.323, 6.845], [5.242, 0.629, 7.164], [2.555, 6.902, 0.144], [0.641, 4.287, 8.806], [0.726, 2.599, 0.519], [10.49, 0.681, 5.958], [10.712, 1.819, 2.957], [3.621, 3.425, 1.969], [0.109, 7.856, 7.073], [1.078, 8.412, 9.565], [5.295, 2.101, 0.529], [1.743, 7.201, 3.045], [8.445, 1.769, 5.436], [7.741, 1.825, 0.153], [6.518, 2.04, 2.77], [5.507, 7.807, 6.491], [2.725, 2.73, 4.233], [6.289, 5.614, 5.462], [1.141, 4.105, 2.669], [9.734, 2.999, 7.518], [4.239, 7.166, 2.147], [0.491, 8.941, 4.556], [9.533, 0.441, 10.453], [2.39, 0.778, 1.142], [8.554, 7.324, 9.379], [9.291, 0.093, 3.952], [8.569, 8.672, 1.652], [9.039, 4.254, 9.767], [8.066, 4.483, 3.666], [0.075, 10.555, 2.206], [1.738, 6.248, 7.429], [6.998, 5.886, 8.218], [2.94, 2.259, 9.882], [3.359, 4.707, 8.647], [2.588, 10.663, 3.335]], "Si": [[2.993, 2.817, 5.869], [0.118, 3.049, 1.967], [1.323, 7.985, 0.167], [4.482, 8.809, 5.745], [6.765, 7.162, 5.568], [2.68, 3.972, 3.154], [5.373, 9.986, 0.078], [8.301, 2.357, 6.982], [9.527, 7.374, 1.797], [1.79, 1.579, 10.76], [9.981, 4.334, 8.502], [0.493, 7.448, 4.075], [8.422, 4.623, 2.162], [0.348, 8.945, 8.213], [1.67, 10.487, 2.008], [4.159, 7.127, 0.533], [6.684, 2.469, 1.242], [8.378, 6.675, 7.885], [1.938, 4.716, 7.899], [3.29, 6.913, 3.422]], "Y": [[1.499, 10.566, 5.351], [8.777, 9.244, 10.378], [10.405, 0.783, 8.35], [7.291, 5.382, 10.292], [6.477, 3.419, 4.708], [3.137, 0.12, 8.244], [5.336, 4.795, 7.489], [4.097, 3.881, 10.665], [7.295, 9.824, 3.162], [4.292, 1.227, 2.633], [6.232, 1.36, 9.201]]}}, "structure_relaxed_by_dft": {"cubic_cell_side_angstrom": 10.929, "positions_angstrom": {"B": [[0.811, 6.782, 6.589], [5.262, 0.466, 5.786], [8.797, 0.996, 0.458], [10.029, 0.538, 2.681], [9.45, 0.84, 5.102]], "O": [[1.926, 9.181, 1.033], [9.676, 3.812, 1.64], [2.65, 1.341, 6.439], [3.293, 5.315, 3.816], [6.976, 8.03, 4.2], [1.19, 0.554, 9.674], [8.869, 0.636, 1.778], [9.842, 9.594, 8.521], [4.511, 10.873, 9.96], [5.48, 10.363, 1.693], [3.302, 9.48, 6.575], [10.079, 7.023, 3.241], [5.061, 5.898, 10.897], [6.858, 10.159, 10.37], [5.194, 1.402, 4.799], [5.874, 3.619, 9.375], [3.794, 7.896, 4.571], [4.777, 8.467, 10.866], [4.408, 3.53, 6.011], [8.53, 6.089, 1.393], [7.094, 4.062, 1.254], [1.872, 3.775, 6.582], [8.105, 7.446, 6.483], [1.133, 10.191, 7.565], [10.737, 7.55, 0.691], [9.619, 5.624, 7.592], [5.394, 10.087, 5.17], [0.684, 6.38, 5.295], [8.102, 1.156, 8.026], [7.044, 3.332, 6.83], [5.233, 0.636, 7.16], [2.555, 6.869, 0.143], [0.646, 4.28, 8.82], [0.721, 2.6, 0.509], [10.483, 0.68, 5.948], [10.718, 1.802, 2.943], [3.62, 3.423, 1.974], [0.091, 7.833, 7.066], [1.074, 8.392, 9.548], [5.289, 2.091, 0.536], [1.741, 7.207, 3.037], [8.431, 1.756, 5.426], [7.737, 1.836, 0.149], [6.523, 2.021, 2.776], [5.521, 7.818, 6.488], [2.696, 2.731, 4.233], [6.262, 5.617, 5.453], [1.132, 4.114, 2.654], [9.727, 2.998, 7.496], [4.24, 7.138, 2.145], [0.476, 8.93, 4.563], [9.533, 0.454, 10.421], [2.39, 0.782, 1.142], [8.553, 7.321, 9.366], [9.283, 0.086, 3.94], [8.551, 8.66, 1.649], [9.023, 4.231, 9.757], [8.052, 4.491, 3.68], [0.078, 10.519, 2.188], [1.736, 6.24, 7.422], [7.003, 5.876, 8.204], [2.945, 2.257, 9.86], [3.36, 4.705, 8.649], [2.59, 10.635, 3.329]], "Si": [[2.975, 2.818, 5.866], [0.114, 3.048, 1.96], [1.327, 7.959, 0.162], [4.487, 8.807, 5.736], [6.764, 7.16, 5.552], [2.667, 3.972, 3.153], [5.366, 9.972, 0.085], [8.288, 2.359, 6.965], [9.509, 7.361, 1.795], [1.791, 1.58, 10.742], [9.973, 4.32, 8.497], [0.487, 7.437, 4.071], [8.399, 4.619, 2.17], [0.343, 8.928, 8.196], [1.677, 10.464, 1.995], [4.161, 7.106, 0.53], [6.679, 2.461, 1.247], [8.382, 6.667, 7.869], [1.936, 4.712, 7.906], [3.286, 6.905, 3.422]], "Y": [[1.505, 10.555, 5.344], [8.781, 9.238, 10.366], [10.397, 0.787, 8.331], [7.282, 5.375, 10.283], [6.447, 3.434, 4.698], [3.129, 0.121, 8.243], [5.324, 4.803, 7.486], [4.096, 3.874, 10.661], [7.285, 9.827, 3.153], [4.285, 1.222, 2.637], [6.223, 1.37, 9.191]]}}, "run_times": ["melt and quench on the learned potential PET-MAD-S 1.6 (with VASP's single points, to correct its pressure), 6 runs (100 to 103 atoms): 4,275 to 7,660 s each on 4 vCPUs (AMD EPYC).", "r²SCAN+rVV10 relaxation in VASP, 6 runs (100 to 103 atoms): 243 to 748 s each on 16 vCPUs (AMD EPYC, Intel Xeon).", "r²SCAN response to a field in VASP, 4 runs (100 to 103 atoms): 1,514 to 2,428 s each on 16 vCPUs (AMD EPYC).", "r²SCAN+rVV10 force constants in VASP, 4 runs (100 to 103 atoms): 514 to 648 s each on 16 vCPUs (AMD EPYC).", "r²SCAN+rVV10 elastic constants in VASP, 6 runs (100 to 103 atoms): 667 to 1,848 s each on 16 vCPUs (AMD EPYC, Intel Xeon).", "HSE06 levels in VASP, 4 runs (100 to 103 atoms): 134 to 267 s each on 16 vCPUs (AMD EPYC, Intel Xeon).", "r²SCAN optical spectrum in VASP, 4 runs (100 to 103 atoms): 650 to 1,662 s each on 16 vCPUs (AMD EPYC, Intel Xeon)."]}